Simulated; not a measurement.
{"title": "Selective deposition: binding and first reactions of RuCp₂ [bis(cyclopentadienyl)ruthenium] on bare TiC(100)", "notation": "A star marks what is bound to the surface. Cp is cyclopentadienyl.", "series": [{"series": "Selective deposition: RuCp₂ [bis(cyclopentadienyl)ruthenium] on each surface", "what_changes": "the surface"}, {"series": "Selective deposition: each precursor on bare TiC(100)", "what_changes": "the precursor"}], "method": {"slab": "The slab was cut from the bulk crystal, with 4 atomic layers. The lowest 2 are held at the bulk's places. For this record DFT relaxed all but the 52 held atoms of the slab's 104 (Ti₅₂C₅₂), in a periodic cell of 11.02 by 11.02 Å at 90° (1.21 nm²) that is 27.5 Å high.", "dft": "Plane-wave PAW DFT, with a cutoff of 510 eV (around which the plane waves fade out), a 3×3 mesh of k-points centred on Γ, Gaussian smearing of 0.2 eV and a dipole correction. Each gas is one molecule in a box, at the same cutoff. Structures were converged on r²SCAN+rVV10's own forces, to 0.03 eV/Å unless a doubt says otherwise, by our optimiser, in which a learned potential only chooses the next point. Each energy is then a single point with a search for lower electronic states, magnetic ones included. The values in optB88-vdW, rev-vdW-DF2 and RPBE are such single points on r²SCAN+rVV10's structures, and not those methods' own minima or saddles. RPBE has no dispersion term, so can put a state that dispersion binds, as it does a large adsorbed molecule, far too high.", "search_for_poses": "Poses of the whole molecule were proposed by the learned potential PET-MAD-S 1.6.0 and another learned potential, from 240 starts and by brief heating. DFT relaxed 7 of the lowest. The bound state is the lowest that stayed whole, of those and of the reactions' own starts, and a lower one may exist.", "search_for_reactions": "The sorts of reaction were chosen by rule, from the molecule's groups and the face's sites. Each was searched with the potential PET-MAD (PET-MAD-S 1.6, learned from r²SCAN without spin), with D3(BJ) added, from many docked starts at a few sites of each kind and from the lowest poses, by climbing from half-made bonds and by driving them. DFT followed the likeliest paths of the likeliest sorts, going by their tops and by how firmly their products are held. A product is its own path's, and a lower one may lie at another site. A saddle has a negative curvature in DFT, and was followed down on both sides. No barrier was searched for between the gas, the bound state and a path's own start. A lower path, or another reaction altogether, may exist.", "warnings": "The optimiser's points go through the program's interface for dynamics, which can warn of a trajectory's energy whenever the search jumps to an unrelated structure. A real change of electronic state at a given structure shows against its single point, and is then listed as a doubt.", "states": "All of these are r²SCAN+rVV10's, unless a key names another method. An atom's number is its place in the cell, and a bonded neighbour is any atom within about 1.3 times the sum of the covalent radii, which at a saddle can be a mere contact. Energies count from the surface before the step, with any arriving gas far away. An imaginary wavenumber is from DFT's curvature along a direction that the optimiser's model gave, so its size is a lower limit. Atoms' moments are Hirshfeld's. Where a molecule has no bound empty level, its LUMO is a state of its box. A d band's centre is taken from 10 eV below the Fermi level to 5 eV above. The dipole is the whole cell's, and is positive where its positive end is on top. Lists of vibrations hold the other atoms still, and so can give a smaller imaginary one. Positions are those of the molecule and the atoms that hold it, with the vacuum along +z."}, "known_errors": ["This method's transition states missed our check against measurements: r²SCAN+rVV10 put 18 of 19, mostly of small molecules on silicon and metals, lower against the gas than experiments do, and was off by 0.38 eV on average (76% of their mean size, or 3.7 decades in a rate at 250 °C), and rev-vdW-DF2 by 0.30 eV (59%). A second check judged r²SCAN+rVV10's mean errors by pass marks that we fixed beforehand. Its measurements are mostly of small molecules, and its desorptions mostly of weakly bound ones, near 200 K. The 55 free-energy barriers to desorption from metals were 22% off, mostly too high, which passes, but is no better than guessing one value for all (rev-vdW-DF2 was 30% off, mostly too low, and misses). Without Au and Ag r²SCAN+rVV10's error is 32%, which would miss. The 31 on bare oxides and graphite were 18% off, which passes (rev-vdW-DF2 was 29% off, and misses). The 20 prefactors of desorption were 1.5 decades off, mostly too high, which only just passes, but is no better than guessing one value for all. The 16 free-energy barriers to a first reaction on metals were 26% off, mostly too low, which misses (rev-vdW-DF2 was 26% off, mostly too low, and misses). The 14 free-energy barriers to a layer's decomposition on metals were 51% off, mostly too high, which misses, and is no better than guessing one value for all (rev-vdW-DF2 was 50% off, and misses). The worst was four times too high, in a perfect layer that left its fragments no free site, and 3 more layers gave no value. The 10 chances that a precursor reacts at a collision were 4.2 decades off, too high in 8, which misses, and is no better than guessing one value for all (rev-vdW-DF2 was 4.0 decades off, too high in 8, and misses). About half of those references are our estimates from the dose that saturates a face, whereas the calculation is for its best site. The 12 chances that H₂ or CH₄ reacts at a collision with a metal were 1.6 decades off, too high in 12, which passes (rev-vdW-DF2 was 1.0 decades off, too high in 10, and passes). The 43 full layers' densities were 27% off, which misses. On metals the outcome was right for 42 of 43 molecules that react on heating, and 18 of 27 that leave whole, which misses. Another 5 of its slowest cases hadn't ended. No rate was checked for a precursor of Mo, Ru or Hf, on a native oxide, or for any precursor on a layer.", "In r²SCAN+rVV10, 39 bound states moved by 0.02 eV on average (1% of the binding), and by 0.2 eV at most. The tops of 34 fastest reactions moved by 0.11 eV (11% of the barrier): four were lower by 0.1 to 0.5 eV, and three were higher, the worst by 0.8 and 1.2 eV. Once a slower reaction's top fell by 0.5 eV, which made it the fastest. Both searches share their potentials and their rules for sites, so they can miss the same path.", "Outside the rates, energies are electronic ones, extrapolated to no smearing, with no zero-point, thermal or entropy terms and no spin–orbit coupling. They hold for this slab and coverage, and the slab's size wasn't varied for this case.", "The face is one ideal slab, without steps, defects or impurities other than any that its description names, and it carries one such molecule in each cell.", "These are calculated steps on ideal slabs, and no forecast of whether or where a film grows, even where the methods agree. A rule that we built on such steps called 22 of 50 published cases of selective deposition rightly (44%), where always saying “no selectivity” gets 25."], "binding": {"value": {"quantity": "adsorption energy, which is negative where it binds. With its sign turned it's the barrier to desorption, if none lies in the way of adsorption", "eV": {"r²SCAN+rVV10": -0.69, "optB88-vdW": -0.7, "rev-vdW-DF2": -0.58, "RPBE": 0.28}, "agreement": "The slab's 3 methods with dispersion agree on the sign, and span 0.12 eV, or 17% of r²SCAN+rVV10's value. RPBE, without dispersion, has the opposite sign to r²SCAN+rVV10."}, "relaxed_poses_above_the_lowest_in_r²SCAN+rVV10_eV": "0.00, 0.00, 0.00, 0.00, 0.05, 0.46, 1.37. These are the relaxations' own energies, before any search for a lower magnetic state.", "held_by": "no bond or hydrogen bond, going by distances", "shortest_distances_Å": {"its C to the face's Ti": 3.15}, "states": {"the surface alone": {"bonded_neighbours_Å": {"Ti79": "C66 2.08, C92 2.16, C102 2.16, C104 2.16, C101 2.16", "Ti89": "C76 2.08, C102 2.16, C101 2.16, C97 2.16, C98 2.16"}, "bader_charges_e": {"Ti79": 1.78, "Ti89": 1.78}, "work_function_eV": 4.5, "d_band_centres_from_the_fermi_level_eV": {"Ti79": 1.31, "Ti89": 1.31}, "dipole_e_Å": -0.26}, "the free molecule": {"bonded_neighbours_Å": {"Ru105": "10 C at 2.18 to 2.18", "C116": "H121 1.08, C120 1.43, C117 1.43, Ru105 2.18", "C120": "H125 1.08, C116 1.43, C119 1.43, Ru105 2.18"}, "bader_charges_e": {"Ru105": 0.66, "C116": -0.11, "C120": -0.11}, "homo_lumo_gap_eV": {"r²SCAN+rVV10": 4.29}}, "the bound molecule": {"bonded_neighbours_Å": {"Ti79": "C66 2.08, C102 2.16, C92 2.16, C101 2.17, C104 2.17", "Ti89": "C76 2.09, C102 2.16, C98 2.16, C101 2.17, C97 2.17", "Ru105": "10 C at 2.17 to 2.18", "C116": "H121 1.08, C117 1.43, C120 1.43, Ru105 2.18", "C120": "H125 1.08, C119 1.43, C116 1.43, Ru105 2.18"}, "bader_charges_e": {"Ti79": 1.78, "Ti89": 1.78, "Ru105": 0.67, "C116": -0.13, "C120": -0.15, "sum over the atoms from the gas": -0.01}, "work_function_eV": 4.04, "dipole_e_Å": 0.05}}, "vibrations": {"method": "r²SCAN+rVV10, harmonic, with imaginary wavenumbers written as negative", "moving_atoms": "C10H10Ru", "zero_point_energy_less_the_reactants_eV": 0.01, "wavenumbers_per_cm": [3240, 3229, 3229, 3229, 3219, 3215, 3215, 3212, 3204, 3184, 1434, 1434, 1425, 1424, 1381, 1380, 1359, 1357, 1273, 1267, 1121, 1110, 1070, 1068, 1060, 1056, 1015, 1015, 1002, 1002, 898, 898, 887, 886, 850, 849, 846, 846, 831, 821, 818, 818, 811, 810, 603, 603, 592, 589, 457, 457, 393, 392, 380, 333, 159, 157, 49, 45, 41, 37, 9, 7, -4]}, "positions_Å": "C66 9.32 8.47 10.32; C76 6.78 10.17 10.32; Ti79 9.32 8.48 12.40; Ti89 6.78 10.17 12.41; C92 11.44 8.90 12.50; C97 4.66 9.74 12.51; C98 6.35 12.29 12.50; C101 7.20 8.05 12.50; C102 8.90 10.59 12.46; C104 9.74 6.36 12.51; Ru105 8.53 10.42 17.39; C106 8.34 9.13 19.14; C107 7.21 9.99 19.07; C108 7.68 11.34 19.17; C109 9.10 11.31 19.29; C110 9.51 9.94 19.27; H111 8.32 8.05 19.09; H112 6.18 9.69 18.97; H113 7.06 12.23 19.16; H114 9.75 12.16 19.39; H115 10.53 9.58 19.35; C116 8.63 9.29 15.53; C117 9.82 10.07 15.67; C118 9.45 11.45 15.70; C119 8.03 11.52 15.58; C120 7.52 10.19 15.48; H121 8.58 8.21 15.48; H122 10.83 9.68 15.73; H123 10.12 12.29 15.79; H124 7.43 12.42 15.57; H125 6.48 9.90 15.38"}, "reactions": [{"sort": "scission of one of its C–H bonds", "equation": "RuCp₂ → C₁₀H₉Ru* + H*, by C–H scission", "reacting_bonds": {"where_the_path's_search_began": "at a C bonded to two C, one H and one Ru, with the molecule's H brought to a C atom bonded to five Ti, and its C to a C atom bonded to five Ti", "bonds_to_break": ["C106–H111"], "pairs_that_the_search_drew_together": ["H111–C97", "C106–C98"]}, "outcome": "One saddle was found on the path. The product has a lower form, which a learned potential found and DFT relaxed, and the way to it wasn't calculated. The reaction energy is that form's.", "values": [{"quantity": "barrier, from the bound molecule to the highest saddle", "eV": {"r²SCAN+rVV10": 0.98, "optB88-vdW": 0.99, "rev-vdW-DF2": 0.97, "RPBE": 1.34}, "agreement": "The slab's 3 methods with dispersion span 0.02 eV, or 2% of r²SCAN+rVV10's value."}, {"quantity": "energy of the highest saddle, from the reactants apart", "eV": {"r²SCAN+rVV10": 0.29, "optB88-vdW": 0.29, "rev-vdW-DF2": 0.39, "RPBE": 1.62}, "agreement": "The slab's 3 methods with dispersion agree on the sign, and span 0.10 eV, or 34% of r²SCAN+rVV10's value. RPBE, without dispersion, has the same sign as r²SCAN+rVV10."}, {"quantity": "reaction energy with all the products on the surface, from the reactants apart", "eV": {"r²SCAN+rVV10": -1.48, "optB88-vdW": -1.28, "rev-vdW-DF2": -1.25, "RPBE": 0.39}, "agreement": "The slab's 3 methods with dispersion agree on the sign, and span 0.23 eV, or 16% of r²SCAN+rVV10's value. RPBE, without dispersion, has the opposite sign to r²SCAN+rVV10."}], "states": [{"state": "the path's start", "is": "a minimum", "energy_eV": -0.59, "lengths_Å": {"C106–H111": 1.08, "H111–C97": 3.34, "C106–C98": 3.9}, "bonded_neighbours_Å": {"C97": "Ti84 2.16, Ti89 2.16, Ti85 2.16, Ti88 2.16, Ti63 2.20", "C98": "Ti81 2.16, Ti89 2.16, Ti85 2.16, Ti90 2.16, Ti55 2.21", "C106": "H111 1.08, C107 1.43, C110 1.43, Ru105 2.18", "H111": "C106 1.08"}, "bader_charges_e": {"C97": -1.71, "C98": -1.74, "C106": -0.13, "H111": 0.03, "sum over the atoms from the gas": -0.06}, "work_function_eV": 4.3, "dipole_e_Å": -0.12}, {"state": "the saddle", "is": "a saddle", "energy_eV": 0.29, "lengths_Å": {"C106–H111": 1.55, "H111–C97": 1.34, "C106–C98": 3.19}, "imaginary_wavenumber_per_cm": 1062, "bonded_neighbours_Å": {"C97": "H111 1.34, Ti88 2.15, Ti89 2.19, Ti84 2.19, Ti85 2.21, Ti63 2.22", "C98": "Ti81 2.14, Ti90 2.16, Ti89 2.17, Ti85 2.18, Ti55 2.19", "C106": "C107 1.44, C110 1.44, Ru105 2.22, Ti85 2.28", "H111": "C97 1.34, Ti85 1.95"}, "bader_charges_e": {"C97": -1.66, "C98": -1.7, "C106": -0.43, "H111": 0.21, "sum over the atoms from the gas": -0.24}, "work_function_eV": 4.21, "dipole_e_Å": -0.06, "other_bonds_since_the_reactants": "Ti85–C106 and Ti85–H111 formed"}, {"state": "the path's end", "is": "a minimum", "energy_eV": 0.07, "lengths_Å": {"C106–H111": 2.36, "H111–C97": 1.13, "C106–C98": 3.18}, "bonded_neighbours_Å": {"C97": "H111 1.13, Ti88 2.18, Ti63 2.19, Ti89 2.20, Ti84 2.21, Ti85 2.24", "C98": "Ti81 2.14, Ti90 2.16, Ti89 2.17, Ti55 2.19, Ti85 2.19", "C106": "C107 1.44, C110 1.44, Ti85 2.19, Ru105 2.24", "H111": "C97 1.13"}, "bader_charges_e": {"C97": -1.56, "C98": -1.7, "C106": -0.43, "H111": 0.1, "sum over the atoms from the gas": -0.45}, "work_function_eV": 4.33, "dipole_e_Å": -0.14, "other_bonds_since_the_reactants": "Ti85–C106 formed"}, {"state": "the settled product", "bonded_neighbours_Å": {"C97": "H111 1.12, Ti85 2.15, Ti84 2.21, Ti88 2.22, Ti89 2.23, Ti63 2.29", "C98": "Ti89 2.15, Ti81 2.15, Ti55 2.18, Ti90 2.19, Ti85 2.19", "C106": "C107 1.48, C110 1.48, C99 1.48, Ru105 2.22, Ti87 2.51, Ti90 2.52", "H111": "C97 1.12"}, "bader_charges_e": {"C97": -1.5, "C98": -1.75, "C106": -0.23, "H111": -0.04}, "work_function_eV": 3.44, "dipole_e_Å": 0.44}], "vibrations_at_its_top": {"method": "r²SCAN+rVV10, harmonic, with imaginary wavenumbers written as negative", "moving_atoms": "C11H10Ru", "zero_point_energy_less_the_reactants_eV": -0.16, "wavenumbers_per_cm": [3234, 3225, 3220, 3214, 3210, 3200, 3200, 3195, 3148, 1440, 1432, 1414, 1396, 1376, 1375, 1359, 1305, 1301, 1278, 1189, 1123, 1121, 1077, 1067, 1061, 1032, 1021, 1018, 1009, 903, 901, 895, 891, 883, 853, 851, 850, 840, 826, 824, 819, 818, 806, 667, 615, 607, 578, 576, 525, 490, 434, 426, 406, 404, 380, 334, 201, 177, 137, 123, 73, 40, 36, 25, 14, -1061]}, "positions_Å": {"the saddle": "Ti55 6.34 12.29 10.31; Ti63 4.66 9.77 10.32; Ti81 8.47 12.71 12.39; Ti84 2.51 9.31 12.40; Ti85 4.23 11.89 12.53; Ti88 5.09 7.62 12.40; Ti89 6.81 10.17 12.40; Ti90 5.94 14.41 12.40; C97 4.67 9.72 12.54; C98 6.38 12.29 12.49; Ru105 4.51 9.94 16.36; C106 4.30 11.47 14.77; C107 5.40 11.79 15.64; C108 4.92 11.99 16.97; C109 3.51 11.77 16.95; C110 3.13 11.44 15.62; H111 4.52 10.36 13.71; H112 6.43 11.90 15.33; H113 5.51 12.25 17.84; H114 2.84 11.85 17.80; H115 2.13 11.24 15.28; C116 5.39 8.00 15.82; C117 3.98 7.84 15.99; C118 3.66 8.18 17.34; C119 4.87 8.55 18.00; C120 5.94 8.44 17.06; H121 5.97 7.81 14.92; H122 3.28 7.50 15.23; H123 2.68 8.16 17.78; H124 4.96 8.86 19.03; H125 6.98 8.64 17.25", "the settled product": "Ti55 6.36 12.29 10.30; Ti63 4.67 9.73 10.29; Ti81 8.48 12.71 12.39; Ti84 2.49 9.31 12.38; Ti85 4.23 11.85 12.39; Ti87 3.38 5.14 12.42; Ti88 5.10 7.59 12.38; Ti89 6.83 10.18 12.38; Ti90 5.99 14.43 12.42; C97 4.64 9.75 12.58; C98 6.38 12.28 12.48; C99 3.81 13.98 12.63; Ru105 3.41 13.45 15.95; C106 4.05 14.36 14.03; C107 5.21 14.01 14.87; C108 5.16 14.75 16.09; C109 3.99 15.55 16.08; C110 3.29 15.32 14.86; H111 4.93 9.51 13.64; H112 5.96 13.27 14.62; H113 5.89 14.70 16.88; H114 3.66 16.21 16.87; H115 2.32 15.73 14.61; C116 2.77 11.35 15.93; C117 1.61 12.19 15.95; C118 1.66 12.96 17.15; C119 2.84 12.60 17.87; C120 3.53 11.60 17.12; H121 3.02 10.65 15.15; H122 0.85 12.24 15.20; H123 0.92 13.69 17.46; H124 3.16 13.02 18.81; H125 4.45 11.12 17.39"}}, {"sort": "scission of its Ru–C₅H₅ bond", "equation": "RuCp₂ → Ru(C₅H₅)* + C₅H₅*", "reacting_bonds": {"where_the_path's_search_began": "over one C atom", "bonds_to_break": ["Ru105–C106", "Ru105–C107", "Ru105–C108", "Ru105–C109", "Ru105–C110"], "pairs_that_the_search_drew_together": ["Ru105–C97", "C106–C97"]}, "outcome": "Two saddles were found on the path. The product has a lower form, which a learned potential found and DFT relaxed, and the way to it wasn't calculated. The reaction energy is that form's.", "doubts": ["Some of these results are doubtful; see the notes after them."], "values": [{"quantity": "barrier, from the bound molecule to the highest saddle", "eV": {"r²SCAN+rVV10": 2.18, "optB88-vdW": 2.03, "rev-vdW-DF2": 2.1, "RPBE": 2.71}, "agreement": "The slab's 3 methods with dispersion span 0.15 eV, or 7% of r²SCAN+rVV10's value."}, {"quantity": "energy of the highest saddle, from the reactants apart", "eV": {"r²SCAN+rVV10": 1.49, "optB88-vdW": 1.33, "rev-vdW-DF2": 1.52, "RPBE": 2.99}, "agreement": "The slab's 3 methods with dispersion agree on the sign, and span 0.19 eV, or 13% of r²SCAN+rVV10's value. RPBE, without dispersion, has the same sign as r²SCAN+rVV10."}, {"quantity": "reaction energy with all the products on the surface, from the reactants apart", "eV": {"r²SCAN+rVV10": -0.54, "optB88-vdW": -0.66, "rev-vdW-DF2": -0.53, "RPBE": 1.42}, "agreement": "The slab's 3 methods with dispersion agree on the sign, and span 0.13 eV, or 24% of r²SCAN+rVV10's value. RPBE, without dispersion, has the opposite sign to r²SCAN+rVV10."}], "notes": ["Where two minima follow each other on the path, the saddle between them wasn't located. They can differ in conformation or in bonding."], "states": [{"state": "saddle 1", "is": "a saddle", "energy_eV": 1.49, "lengths_Å": {"Ru105–C106": 2.17, "Ru105–C107": 2.15, "Ru105–C108": 2.12, "Ru105–C109": 2.12, "Ru105–C110": 2.16, "Ru105–C97": 2.88, "C106–C97": 3.43}, "imaginary_wavenumber_per_cm": 253, "bonded_neighbours_Å": {"C97": "Ti85 2.15, Ti84 2.17, Ti88 2.18, Ti89 2.18, Ti63 2.28", "Ru105": "8 C at 2.12 to 2.45", "C106": "H111 1.09, C107 1.42, C110 1.44, Ru105 2.17", "C107": "H112 1.08, C106 1.42, C108 1.43, Ru105 2.15", "C108": "H113 1.08, C107 1.43, C109 1.43, Ru105 2.12", "C109": "H114 1.08, C110 1.42, C108 1.43, Ru105 2.12", "C110": "H115 1.08, C109 1.42, C106 1.44, Ru105 2.16"}, "bader_charges_e": {"C97": -1.72, "Ru105": 0.68, "C106": -0.14, "C107": -0.09, "C108": -0.08, "C109": -0.08, "C110": -0.1, "sum over the atoms from the gas": 0.12}, "moments_muB": {"cell": 0.3, "C97": 0.03, "Ru105": 0.16, "C106": 0.0, "C107": 0.0, "C108": 0.01, "C109": 0.0, "C110": 0.0}, "work_function_eV": 3.38, "dipole_e_Å": 0.49, "other_bonds_since_the_reactants": "Ti85–H122 and Ti88–H111 formed, and Ru105–C119 parted"}, {"state": "the settled product", "bonded_neighbours_Å": {"C97": "Ru105 1.83, Ti85 2.17, Ti89 2.23, Ti88 2.23, Ti63 2.24, Ti84 2.24", "Ru105": "C97 1.83, C120 2.19, C119 2.19, C118 2.20, C116 2.20, C117 2.21", "C106": "H111 1.13, C107 1.49, C110 1.50, C99 1.62, Ti85 2.48", "C107": "H112 1.08, C108 1.37, C106 1.49", "C108": "H113 1.08, C107 1.37, C109 1.44", "C109": "H114 1.08, C110 1.36, C108 1.44", "C110": "H115 1.08, C109 1.36, C106 1.50, Ti90 2.46"}, "bader_charges_e": {"C97": -1.61, "Ru105": 0.26, "C106": -0.07, "C107": -0.09, "C108": -0.06, "C109": -0.01, "C110": -0.17}, "work_function_eV": 3.73, "dipole_e_Å": 0.26}], "notes_on_the_results": {"doubts": ["A lower electronic state turned up at the path's end, and was relaxed there. The path itself was followed in a higher one.", "Another proposed path, which might be lower, came to nothing in DFT. It reacted in another way first.", "The single point of saddle 1 has a force of 0.11 eV/Å, where the run that made its structure had 0.02. That run had no spin, and the single point has moments."]}}], "rates": {"about": "Rates are by transition-state theory, from each named method's energies on r²SCAN+rVV10's structures, with a value for each temperature. The spread is the range of the methods' logarithms. rev-vdW-DF2 and optB88-vdW are close kin, so their agreement shows little. Gases are ideal, with their translation, rigid rotation, symmetry number and spin. Calculated vibrations are r²SCAN+rVV10's harmonic ones, of the whole molecule and of the surface's light atoms that it engages. A small imaginary one counts as real, and any under 50 cm⁻¹ is raised to that. Estimated vibrations come from a rule of ours, which turns a gas's rigid motions into soft vibrations and is fitted to calculated ones, so their prefactors are only typical ones. On 919 calculated states, most of them outside that fit, it misses the free energy's thermal part by 12% on average (about 13-fold in a rate at 280 °C), and by far more with bulky ligands, so it's shifted to match a like calculated state where there is one. Every site is taken to cover 0.2 nm², to match the calculated one, to ignore its neighbours and to trap each molecule that strikes it while it's empty. Desorption follows from that by detailed balance. “At once” marks a constant over kT/h, about 10¹³ s⁻¹, where this theory fails and no spread is given. A reaction's rate is how fast an unreacted site is converted for good, if that were its only reaction. A product can fall back until its by-product leaves, or until a further step uses it up, which is assumed to take a second. Only the time that a site spends unreacted is counted, so a rate can exceed that step's. The rate includes the wait for a molecule, so it can't exceed the collisions, and methods that all reach that limit may still differ on the barrier. Tunnelling, other conformers and a weakly bound molecule's free gliding are left out, so the spread isn't the whole error. These are single steps on an ideal face, and not rates of growth.", "celsius": [150, 250, 350, 450], "gas_pressure_Pa": 10, "log10_collisions_with_a_site_per_second": [4.2, 4.2, 4.1, 4.1], "the_whole_molecule": {"vibrations": "calculated", "entropy_of_adsorption_J_per_mol_K_at_250_C_and_1_bar": -153, "desorption": {"log10_prefactor_per_second_at_250_C": 15.9, "arrhenius_activation_energy_eV_at_250_C": {"r²SCAN+rVV10": 0.58, "rev-vdW-DF2": 0.47, "optB88-vdW": 0.59}, "log10_rate_constant_per_second": {"r²SCAN+rVV10": [9.0, 10.4, 11.2, 11.8], "rev-vdW-DF2": [10.3, 11.4, 12.1, 12.6], "optB88-vdW": [8.9, 10.2, 11.1, 11.8], "spread": [1.4, 1.2, 1.0, 0.8]}}, "log10_share_of_sites_taken_if_it_did_not_react": {"r²SCAN+rVV10": [-4.8, -6.2, -7.1, -7.7], "rev-vdW-DF2": [-6.1, -7.2, -8.0, -8.5], "optB88-vdW": [-4.6, -6.1, -7.0, -7.6], "spread": [1.5, 1.1, 1.0, 0.9]}}, "reactions": [{"equation": "RuCp₂ → C₁₀H₉Ru* + H*, by C–H scission", "note": "By r²SCAN+rVV10 at 450 °C its product mostly falls back, so its rate rests on the assumed further step, and would be higher if that is quicker.", "vibrations": "calculated", "over_its_transition_state_from_the_bound_molecule": {"log10_prefactor_per_second_at_250_C": 12.2, "arrhenius_activation_energy_eV_at_250_C": {"r²SCAN+rVV10": 0.83, "rev-vdW-DF2": 0.82, "optB88-vdW": 0.85}, "log10_rate_constant_per_second": {"r²SCAN+rVV10": [2.3, 4.2, 5.5, 6.4], "rev-vdW-DF2": [2.5, 4.3, 5.6, 6.5], "optB88-vdW": [2.2, 4.1, 5.4, 6.3], "spread": [0.3, 0.2, 0.2, 0.2]}}, "log10_reverse_rate_constant_per_second": {"r²SCAN+rVV10": [-6.9, -3.1, -0.4, 1.5], "rev-vdW-DF2": [-5.3, -1.7, 0.7, 2.4], "optB88-vdW": [-4.5, -1.1, 1.2, 2.9], "spread": [2.4, 2.0, 1.6, 1.4]}, "log10_rate_of_first_reaching_its_product_per_site_per_second": {"r²SCAN+rVV10": [-2.5, -2.0, -1.6, -1.3], "rev-vdW-DF2": [-3.6, -2.9, -2.4, -2.0], "optB88-vdW": [-2.5, -2.0, -1.6, -1.3], "spread": [1.1, 0.9, 0.8, 0.7]}, "log10_rate_per_site_per_second_if_it_were_the_only_reaction": {"r²SCAN+rVV10": [-2.5, -2.0, -1.7, -2.8], "rev-vdW-DF2": [-3.6, -2.9, -3.1, -4.4], "optB88-vdW": [-2.5, -2.0, -2.8, -4.2], "spread": [1.1, 0.9, 1.4, 1.6]}}, {"equation": "RuCp₂ → Ru(C₅H₅)* + C₅H₅*", "vibrations": "calculated and estimated", "over_its_transition_state_from_the_bound_molecule": {"log10_prefactor_per_second_at_250_C": 12.2, "log10_rate_constant_per_second": {"r²SCAN+rVV10": [-12.6, -7.9, -4.6, -2.3], "rev-vdW-DF2": [-11.6, -7.1, -4.0, -1.7], "optB88-vdW": [-10.8, -6.4, -3.4, -1.2], "spread": [1.8, 1.5, 1.2, 1.1]}}, "log10_rate_per_site_per_second_if_it_were_the_only_reaction": {"r²SCAN+rVV10": [-17.4, -14.0, -11.7, -10.1], "rev-vdW-DF2": [-17.7, -14.3, -12.0, -10.3], "optB88-vdW": [-15.4, -12.5, -10.4, -9.0], "spread": [2.3, 1.8, 1.6, 1.3]}}]}, "run_times": ["placing of the adsorbate's starts, by geometry alone: 5 s on 4 vCPUs (AMD EPYC).", "relaxations with a learned potential, and not DFT, 2 runs (125 atoms): 2 to 25 s each on one shared H100.", "anneals by molecular dynamics, and relaxations with a learned potential, and not DFT, 3 runs (125 atoms): 24 to 64 s each on one shared H100.", "search for poses with the learned potential PET-MAD-S 1.6.0 and D3 (125 atoms): 1,561 s on 16 vCPUs (AMD EPYC).", "r²SCAN+rVV10 relaxation, with the learned potential PET-MAD choosing the steps, 9 runs (104 to 125 atoms): 287 to 1,836 s each on 16 vCPUs (Intel Xeon).", "r²SCAN+rVV10 single point, with a search for lower electronic states, 12 runs (104 to 125 atoms): 583 to 2,641 s each on 16 vCPUs (AMD EPYC, Intel Xeon).", "r²SCAN+rVV10 relaxation of a molecule in the DFT code, with the learned potential PET-MAD choosing the steps (21 atoms): 41 s on 8 vCPUs (AMD EPYC).", "r²SCAN+rVV10 single point of a molecule in the DFT code, with a search for lower electronic states (21 atoms): 45 s on 8 vCPUs (AMD EPYC).", "search for the step's paths with the learned potential PET-MAD and D3(BJ), 2 runs (125 atoms): 4,473 to 10,945 s each on 16 vCPUs (AMD EPYC, Intel Xeon).", "r²SCAN+rVV10 search for saddles and their ends in the DFT code, with the learned potential PET-MAD choosing the steps, 2 runs (125 atoms): 3,377 to 32,191 s each on 32 vCPUs (AMD EPYC, Intel Xeon).", "r²SCAN+rVV10 search for saddles and their ends in the DFT code, with the learned potential PET-MAD choosing the steps, 2 runs (125 atoms): 4,769 to 9,011 s each on 16 vCPUs (Intel Xeon).", "r²SCAN+rVV10 relaxation, with the learned potential PET-MAD choosing the steps, 2 runs (125 atoms): 866 to 1,254 s each on 32 vCPUs (AMD EPYC, Intel Xeon).", "r²SCAN+rVV10 single point, with a search for lower electronic states, 2 runs (125 atoms): 352 to 469 s each on 32 vCPUs (AMD EPYC, Intel Xeon).", "rev-vdW-DF2 single point, with a search for lower electronic states, 4 runs (104 to 125 atoms): 547 to 955 s each on 16 vCPUs (Intel Xeon).", "optB88-vdW single point, with a search for lower electronic states, 4 runs (104 to 125 atoms): 545 to 1,294 s each on 16 vCPUs (Intel Xeon).", "RPBE single point, with a search for lower electronic states, 4 runs (104 to 125 atoms): 469 to 545 s each on 16 vCPUs (AMD EPYC, Intel Xeon).", "rev-vdW-DF2 single point of a molecule in the DFT code, with a search for lower electronic states (21 atoms): 24 s on 8 vCPUs (AMD EPYC).", "optB88-vdW single point of a molecule in the DFT code, with a search for lower electronic states (21 atoms): 22 s on 8 vCPUs (AMD EPYC).", "RPBE single point of a molecule in the DFT code, with a search for lower electronic states (21 atoms): 13 s on 8 vCPUs (AMD EPYC).", "rev-vdW-DF2 single points on 4 structures in the DFT code, with a search for lower electronic states (125 atoms): 1,808 s on 32 vCPUs (Intel Xeon).", "optB88-vdW single points on 4 structures in the DFT code, with a search for lower electronic states (125 atoms): 1,283 s on 32 vCPUs (Intel Xeon).", "RPBE single points on 4 structures in the DFT code, with a search for lower electronic states (125 atoms): 1,292 s on 32 vCPUs (Intel Xeon).", "rev-vdW-DF2 single points on 3 structures in the DFT code, with a search for lower electronic states (125 atoms): 2,194 s on 16 vCPUs (Intel Xeon).", "optB88-vdW single points on 3 structures in the DFT code, with a search for lower electronic states (125 atoms): 1,501 s on 16 vCPUs (Intel Xeon).", "RPBE single points on 3 structures in the DFT code, with a search for lower electronic states (125 atoms): 1,754 s on 16 vCPUs (Intel Xeon).", "r²SCAN+rVV10 force constants by finite differences in the DFT code, 8 runs (104 to 125 atoms): 415 to 9,616 s each on 16 vCPUs (AMD EPYC, Intel Xeon).", "r²SCAN+rVV10 force constants by finite differences in the DFT code (21 atoms): 1,027 s on 8 vCPUs (AMD EPYC)."]}